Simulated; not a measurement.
{"title": "A matched pair for the selective deposition of Ru: Ru(tmm)(CO)₃, with butanal as the inhibitor, on Ru(0001) and on AlN", "precursor": "Ru(tmm)(CO)₃ [tricarbonyl(trimethylenemethane)ruthenium]", "inhibitor": "butanal", "co-reactant": "H₂ [hydrogen]", "series": ["Selective deposition: Ru(tmm)(CO)₃ [tricarbonyl(trimethylenemethane)ruthenium], after each inhibitor, on two surfaces. The first is bare Ru(0001), and the second is AlN(0001), with NH₂ on three in four of the top Al atoms and NH₃ on the rest", "Selective deposition: Ru(tmm)(CO)₃ [tricarbonyl(trimethylenemethane)ruthenium], after butanal, on two surfaces. The first is bare Ru(0001), and the second is each member in turn"], "method": "Plane-wave PAW DFT, on periodic slabs. Learned potentials quenched any glass and proposed the poses and paths, and r²SCAN+rVV10 refined the lowest, so it gives the structures, bond lengths and charges. The other functionals' energies are single points on those structures, with hybrids only where the slab has a gap. A lower pose or path may exist, and only a few sorts of first reaction were searched. On a layer those were up to three sorts at what is left of the surface, and one attack on the inhibitor.", "known_errors": "Such calculations failed our test of whether they predict a measured selectivity. A kinetic rule, which we fixed beforehand, turned their energies into a call of growth on one surface, on the other, or with no selectivity. It was right for 22 of 50 published cases (44%), where always saying “no selectivity” is right for 25. Of the 25 selective cases it got 6 and had 3 backwards, and it called 9 of the other 25 selective. Where all the functionals agreed it was right for 19 of 38. On 24 further cases it got 11, as does that same guess. This tests the slabs, the energies and that rule together, and says nothing of any one energy's accuracy. The simpler comparisons of rates that are given here weren't tested themselves, and neither they nor the methods' agreement should be read as a forecast of whether or where a film grows. Each surface is one small, ideal patch, which is taken to stay as it is. A rate is that of the most reactive site that was found, however scarce, so a face with few such sites can seem as reactive as one with many. Steps, grain boundaries, dirt, later reactions, the precursor's decomposition in the gas and the growth of nuclei are left out, so a ratio of first steps' rates isn't a film's selectivity. This method's transition states missed our check against measurements: r²SCAN+rVV10 put 18 of 19, mostly of small molecules on silicon and metals, lower against the gas than experiments do, and was off by 0.38 eV on average (76% of their mean size, or 3.7 decades in a rate at 250 °C), and rev-vdW-DF2 by 0.30 eV (59%). A second check judged r²SCAN+rVV10's mean errors by pass marks that we fixed beforehand. Its measurements are mostly of small molecules, and its desorptions mostly of weakly bound ones, near 200 K. The 55 free-energy barriers to desorption from metals were 22% off, mostly too high, which passes, but is no better than guessing one value for all (rev-vdW-DF2 was 30% off, mostly too low, and misses). Without Au and Ag r²SCAN+rVV10's error is 32%, which would miss. The 31 on bare oxides and graphite were 18% off, which passes (rev-vdW-DF2 was 29% off, and misses). The 20 prefactors of desorption were 1.5 decades off, mostly too high, which only just passes, but is no better than guessing one value for all. The 16 free-energy barriers to a first reaction on metals were 26% off, mostly too low, which misses (rev-vdW-DF2 was 26% off, mostly too low, and misses). The 14 free-energy barriers to a layer's decomposition on metals were 51% off, mostly too high, which misses, and is no better than guessing one value for all (rev-vdW-DF2 was 50% off, and misses). The worst was four times too high, in a perfect layer that left its fragments no free site, and 3 more layers gave no value. The 10 chances that a precursor reacts at a collision were 4.2 decades off, too high in 8, which misses, and is no better than guessing one value for all (rev-vdW-DF2 was 4.0 decades off, too high in 8, and misses). About half of those references are our estimates from the dose that saturates a face, whereas the calculation is for its best site. The 12 chances that H₂ or CH₄ reacts at a collision with a metal were 1.6 decades off, too high in 12, which passes (rev-vdW-DF2 was 1.0 decades off, too high in 10, and passes). The 43 full layers' densities were 27% off, which misses. On metals the outcome was right for 42 of 43 molecules that react on heating, and 18 of 27 that leave whole, which misses. Another 5 of its slowest cases hadn't ended. No rate was checked for a precursor of Mo, Ru or Hf, on a native oxide, or for any precursor on a layer.", "definitions": "Energies are electronic ones, in eV, with no zero-point term. A binding energy, a top and a reaction energy count from the surface and the molecule apart, and are negative where they lie lower. A reaction's top is its highest saddle, or what stands in for one, and its products may lie higher still. Its barrier is that top above the whole molecule's bound state, as it's given. No barrier was searched between that state and the gas or a path's start, so the desorption barrier is taken as the binding's size. A reaction's values are those of the site where its path was followed, and its product may lie lower at another. A table of the fastest reaction's rates takes each method's own fastest at each temperature. But on a layer each reaction's way in from the gas was followed too, and gives the top where it's the harder step. A layer's loss counts from the intact layer, with any co-reactant apart. It's that of one of the better-held molecules, so a weaker one may go sooner, and the last ones later. A method that has no value for it is given r²SCAN+rVV10's in the fates. Those and the uptakes are a freshly dosed layer's, before any co-reactant. A star marks what is bound to the surface, and ·H a molecule or ligand that has taken up a hydrogen.", "rates": {"about": "Rates are by transition-state theory, from each named method's energies on r²SCAN+rVV10's structures, with a value for each temperature. The spread is the range of the methods' logarithms. rev-vdW-DF2 and optB88-vdW are close kin, so their agreement shows little. Gases are ideal, with their translation, rigid rotation, symmetry number and spin. Calculated vibrations are r²SCAN+rVV10's harmonic ones, of the whole molecule and of the surface's light atoms that it engages. A small imaginary one counts as real, and any under 50 cm⁻¹ is raised to that. Estimated vibrations come from a rule of ours, which turns a gas's rigid motions into soft vibrations and is fitted to calculated ones, so their prefactors are only typical ones. On 919 calculated states, most of them outside that fit, it misses the free energy's thermal part by 12% on average (about 13-fold in a rate at 280 °C), and by far more with bulky ligands, so it's shifted to match a like calculated state where there is one. For a bulky precursor that is bonded or reacting on an insulator's layer, that shift instead comes from fits of ours to how tightly its structure is held, made on about 4,000 calculated states. With each face left out in turn, they miss those states' thermal part by 5% on average (about threefold in a rate at 250 °C). They're less sure in the most crowded states, and at a top that is no saddle. On a conductor's layer the same fits are used, and are less sure, since they were made on insulators. They're corrected there by half of their mean miss on the clean face, for that precursor or else for others. Every site is taken to cover 0.2 nm², to match the calculated one, to ignore its neighbours and to trap each molecule that strikes it while it's empty. Desorption follows from that by detailed balance. “At once” marks a constant over kT/h, about 10¹³ s⁻¹, where this theory fails and no spread is given. A reaction's rate is how fast an unreacted site is converted for good, if that were its only reaction. A product can fall back until its by-product leaves, or until a further step uses it up, which is assumed to take a second. Only the time that a site spends unreacted is counted, so a rate can exceed that step's. A layer's group that leaves as a molecule counts as lost only once it's in the gas. An H atom that splits off an arriving molecule on a metal is assumed not to return. The rate includes the wait for a molecule, so it can't exceed the collisions, and methods that all reach that limit may still differ on the barrier. Tunnelling, other conformers and a weakly bound molecule's free gliding are left out, so the spread isn't the whole error. These are single steps on an ideal face, and not rates of growth.", "celsius": [150, 250, 350], "pressures_Pa": {"precursor": 10, "inhibitor": 100, "co-reactant": 100}}, "surfaces": {"Ru(0001)": {"is": "bare Ru(0001)", "work_function_eV": {"r²SCAN+rVV10": 5.15}}, "AlN": {"is": "AlN(0001), with NH₂ on three in four of the top Al atoms and NH₃ on the rest", "note": "The slab is undoped, so the field of the crystal's spontaneous polarisation isn't screened by carriers. Its lowest empty level lies at its back, which narrows its gap and can take an adsorbate's electron.", "slab's_band_edges_from_the_vacuum_eV": {"r²SCAN+rVV10": {"highest_filled": -5.23, "lowest_empty": -2.34}, "HSE06-D3(BJ)": {"highest_filled": -5.87, "lowest_empty": -2.4}}}}, "precursor_on_the_clean_surfaces": {"Ru(0001)": {"cell": "1.01 nm², 64 atoms before the gas, 3×3 k-points and 540 eV", "doubts": ["Some of these results are doubtful; see the notes after them."], "whole_molecule": {"held_by": "10 bonds between its C and the face's Ru, 3 bonds between its Ru and the face's Ru and 1 bond between its O and the face's Ru", "shortest_distances_Å": {"its C to the face's Ru": 2.0, "its Ru to the face's Ru": 2.66, "its O to the face's Ru": 2.19}, "its_most_stretched_bond": "Ru–C, by 61%", "bader_charge_of_the_bound_molecule_e": -1.39, "binding_energy_eV": {"r²SCAN+rVV10": -4.17, "rev-vdW-DF2": -3.54, "optB88-vdW": -3.2, "spread": "0.97 eV (23%)"}, "vibrations": "calculated", "desorption": {"log10_prefactor_per_second_at_250_C": 18.9, "log10_rate_constant_per_second": {"r²SCAN+rVV10": [-32.3, -22.5, -15.8], "rev-vdW-DF2": [-24.7, -16.3, -10.7], "optB88-vdW": [-20.7, -13.1, -8.0], "spread": [11.6, 9.4, 7.8]}}}, "fastest_reaction_by_r²SCAN+rVV10_at_250_C": {"equation": "Ru(tmm)(CO)₃ → C₇H₅O₃Ru* + H*, by C–H scission", "doubts": ["Its top is the highest structure on the lowest way through all that DFT's search calculated, and may be no true saddle.", "Some of these results are doubtful; see the notes after them."], "sort": "scission of one of its C–H bonds", "lengths_at_its_top_Å": {"C–H, parting": 1.57}, "bader_charge_of_the_gas's_atoms_at_its_end_e": -1.74, "reaction_energy_eV": {"r²SCAN+rVV10": -4.55, "rev-vdW-DF2": -3.88, "optB88-vdW": -3.49, "spread": "1.06 eV (23%)"}, "vibrations": "calculated", "log10_prefactor_per_second_at_250_C": 13.1, "notes_on_the_results": {"doubts": ["An approximate top stands in for its transition state, so its rate is rough."]}}, "other_reactions": [{"equation": "Ru(tmm)(CO)₃ → Ru(tmm)(CO)₂* + CO*", "doubts": ["Some of these results are doubtful; see the notes after them."], "r²SCAN+rVV10": {"reaction_energy_eV": -4.26}, "notes_on_the_results": {"doubts": ["At 250 °C its product mostly falls back.", "Its top has no imaginary vibration among the atoms that were moved, so it's very flat, or needs more of the face to move.", "Its reaction energy is that of a lower form of the product, to which no way was calculated."]}}], "notes_on_the_results": {"doubts": ["The bound molecule has a bond far longer than in the gas (Ru–C, by 61%), so it's only loosely called whole. Its binding, and the barriers that count from it, are those of a molecule that has already opened or partly come apart."]}}, "AlN": {"cell": "1.00 nm², 144 atoms before the gas, 1×1 k-points and 540 eV", "whole_molecule": {"held_by": "no bond or hydrogen bond, going by distances", "shortest_distances_Å": {"its O to the face's H": 2.48}, "bader_charge_of_the_bound_molecule_e": -0.02, "binding_energy_eV": {"r²SCAN+rVV10": -0.53, "rev-vdW-DF2": -0.44, "optB88-vdW": -0.63, "HSE06-D3(BJ)": -0.54, "ωB97M-V": -0.55, "spread": "0.19 eV (36%)"}, "vibrations": "calculated", "desorption": {"log10_prefactor_per_second_at_250_C": 16.9, "log10_rate_constant_per_second": {"r²SCAN+rVV10": [11.9, 12.9, "at once"], "rev-vdW-DF2": ["at once", "at once", "at once"], "optB88-vdW": [10.7, 11.9, 12.7], "HSE06-D3(BJ)": [11.8, 12.8, "at once"], "ωB97M-V": [11.6, 12.7, "at once"]}}}, "fastest_reaction_by_r²SCAN+rVV10_at_250_C": {"equation": "Ru(tmm)(CO)₃ → Ru(tmm)(CO)₂* + CO", "doubts": ["Some of these results are doubtful; see the notes after them."], "sort": "loss of its CO to the gas", "lengths_at_its_top_Å": {"Ru–C, parting": 2.12, "Ru–N, forming": 3.34}, "reaction_energy_with_the_by_product_in_the_gas_eV": {"r²SCAN+rVV10": 0.76, "rev-vdW-DF2": 0.86, "optB88-vdW": 0.62, "HSE06-D3(BJ)": 0.68, "ωB97M-V": 0.45, "spread": "0.41 eV (54%)"}, "desorption_barrier_of_the_by_product_eV": {"r²SCAN+rVV10": 0.17, "rev-vdW-DF2": 0.16, "optB88-vdW": 0.23, "HSE06-D3(BJ)": 0.19, "ωB97M-V": 0.18, "spread": "0.07 eV (41%)"}, "vibrations": "calculated", "log10_prefactor_per_second_at_250_C": 13.2, "notes_on_the_results": {"doubts": ["Its saddle is very loose, or another motion's."]}}, "other_reactions": [{"equation": "N–H* + Ru(tmm)(CO)₃ → N–Ru(CO)₃(tmm·H)*", "doubts": ["Some of these results are doubtful; see the notes after them."], "r²SCAN+rVV10": {"reaction_energy_eV": 0.75}, "notes_on_the_results": {"doubts": ["At 250 °C its product mostly falls back.", "Another proposed path, which might be lower, came to nothing in DFT.", "A path with a saddle 0.27 eV lower was passed over, for its poorer product or its other stages.", "Its reaction energy is that of a lower form of the product, to which no way was calculated."]}}]}}, "inhibitor_on_the_clean_surfaces": {"Ru(0001)": {"cell": "1.01 nm², 64 atoms before the gas, 3×3 k-points and 540 eV", "whole_molecule": {"held_by": "2 bonds between its C and the face's Ru, 2 bonds between its O and the face's Ru and 1 bond between its H and the face's Ru", "shortest_distances_Å": {"its C to the face's Ru": 2.16, "its O to the face's Ru": 2.12, "its H to the face's Ru": 1.82}, "its_most_stretched_bond": "C–O, by 12%", "bader_charge_of_the_bound_molecule_e": -0.56, "binding_energy_eV": {"r²SCAN+rVV10": -1.67, "rev-vdW-DF2": -1.35, "optB88-vdW": -1.28, "spread": "0.39 eV (23%)"}, "vibrations": "calculated", "desorption": {"log10_prefactor_per_second_at_250_C": 18.3, "log10_rate_constant_per_second": {"r²SCAN+rVV10": [-1.5, 2.3, 4.8], "rev-vdW-DF2": [2.2, 5.3, 7.4], "optB88-vdW": [3.1, 6.0, 8.0], "spread": [4.6, 3.7, 3.2]}}}, "fastest_reaction_by_r²SCAN+rVV10_at_250_C": {"equation": "butanal → C₄H₇O* + H*, by C–H scission", "doubts": ["Some of these results are doubtful; see the notes after them."], "sort": "scission of one of its C–H bonds", "lengths_at_its_top_Å": {"C–H, parting": 1.49}, "bader_charge_of_the_gas's_atoms_at_its_end_e": -0.89, "reaction_energy_eV": {"r²SCAN+rVV10": -2.26, "rev-vdW-DF2": -1.88, "optB88-vdW": -1.74, "spread": "0.52 eV (23%)"}, "vibrations": "calculated", "log10_prefactor_per_second_at_250_C": 13.0, "notes_on_the_results": {"doubts": ["Its reaction energy is that of a lower form of the product, to which no way was calculated."]}}}}, "inhibitor_layers": {"Ru(0001)": {"form": "a layer of C₄H₇O from butanal, held by C–Ru and O–Ru bonds (butanal → C₄H₇O* + ½ H₂)", "molecules_in_the_cell": 6, "molecules_per_nm2": 3.8, "height_Å": 4.8, "bonds_to_the_face": {"C–Ru": {"for_each_molecule": 3.0, "mean_Å": 2.32}, "O–Ru": {"for_each_molecule": 1.5, "mean_Å": 2.18}}, "share_of_the_face_hidden_from_above": 0.96, "widest_opening_from_above_Å": 0.7, "widest_opening_with_one_missing_Å": 2.8, "energy_of_adding_the_first_eV": {"r²SCAN+rVV10": -1.62, "rev-vdW-DF2": -1.35, "optB88-vdW": -1.27, "spread": "0.35 eV (22%)"}}, "AlN": {"no_layer": "No layer was built, since by r²SCAN+rVV10 the whole molecule leaves within a second even at 100 °C, and no reaction that was found would leave a lasting product within an hour at 1 kPa and up to 400 °C."}}, "precursor_on_a_full_layer": {"Ru(0001)": {"cell": "1.57 nm², with 172 atoms in the slab and its layer, 2×2 k-points and a cutoff of 540 eV", "whole_molecule": {"held_by": "no bond or hydrogen bond, going by distances", "shortest_distances_Å": {"its C to an inhibitor's H": 2.59}, "height_of_its_Ru_above_the_undisturbed_layer's_highest_heavy_atom_Å": 2.3, "bader_charge_of_the_bound_molecule_e": 0.0, "binding_energy_eV": {"r²SCAN+rVV10": -0.61, "rev-vdW-DF2": -0.52, "optB88-vdW": -0.73, "spread": "0.21 eV (34%)"}, "vibrations": "estimated", "desorption": {"log10_prefactor_per_second_at_250_C": 17.6, "log10_rate_constant_per_second": {"r²SCAN+rVV10": [11.6, 12.8, "at once"], "rev-vdW-DF2": [12.7, "at once", "at once"], "optB88-vdW": [10.2, 11.6, 12.5], "spread": [2.5, null, null]}}}, "fastest_reaction_by_r²SCAN+rVV10_at_250_C": {"equation": "Ru(tmm)(CO)₃ → C₇H₅O₃Ru* + H*, by C–H scission", "doubts": ["Some of these results are doubtful; see the notes after them."], "sort": "scission of one of its C–H bonds", "lengths_at_its_top_Å": {"C–H, parting": 1.5}, "reaction_energy_eV": {"r²SCAN+rVV10": -0.15, "rev-vdW-DF2": 0.04, "optB88-vdW": -0.23, "spread": "0.27 eV (180%)"}, "vibrations": "estimated", "log10_prefactor_per_second_at_250_C": 11.3, "notes_on_the_results": {"doubts": ["By r²SCAN+rVV10 at 250 °C its H could return within a second, so its rate holds only if that H is carried off.", "The search moved inhibitors by up to 3.9 Å across the face, and the energies include that. No barrier to those moves was calculated, so the layer may block more than this shows."]}}}}, "precursor_on_a_layer_with_one_molecule_missing": {"Ru(0001)": {"cell": "1.57 nm², with 160 atoms in the slab and its layer, 2×2 k-points and a cutoff of 540 eV", "whole_molecule": {"held_by": "no bond or hydrogen bond, going by distances", "shortest_distances_Å": {"its O to the face's Ru": 2.44}, "height_of_its_Ru_above_the_undisturbed_layer's_highest_heavy_atom_Å": 0.9, "bader_charge_of_the_bound_molecule_e": -0.04, "binding_energy_eV": {"r²SCAN+rVV10": -0.65, "rev-vdW-DF2": -0.35, "optB88-vdW": -0.63, "spread": "0.30 eV (46%)"}, "vibrations": "estimated", "desorption": {"log10_prefactor_per_second_at_250_C": 17.6, "log10_rate_constant_per_second": {"r²SCAN+rVV10": [11.2, 12.4, "at once"], "rev-vdW-DF2": ["at once", "at once", "at once"], "optB88-vdW": [11.4, 12.6, "at once"]}}}, "other_reactions": [{"equation": "Ru(tmm)(CO)₃ → C₇H₅O₃Ru* + H*, by C–H scission", "doubts": ["Some of these results are doubtful; see the notes after them."], "r²SCAN+rVV10": {"reaction_energy_eV": -1.01}, "notes_on_the_results": {"doubts": ["Its saddle wasn't followed down to the reactants and the products.", "The search moved inhibitors by up to 2.4 Å across the face, and the energies include that. No barrier to those moves was calculated, so the layer may block more than this shows."]}}]}}, "comparison": {"about": "These are calculated steps on ideal slabs, and no forecast of whether or where a film grows, even where the methods agree. A rule that we built on such steps called 22 of 50 published cases of selective deposition rightly (44%), where always saying “no selectivity” gets 25. What follows comes from the same states as the rates above. The precursor's uptake is how often an empty site gains it for at least a second. Where the bound molecule stays that long, every collision is assumed to count, less any that a calculated saddle before that state turns back. Otherwise it's the collisions times the chance of its likeliest reaction that leaves its central atom there. It has a range where a product can fall back or carry that atom off, or where the whole molecule, if it ignored its neighbours, would fill most sites but leaves within a second, as the further step that uses that state up takes a second or no time. Where r²SCAN+rVV10 has a by-product leave within that second, its calculated exit is the further step, and gives no range. By our own criterion the inhibitor stays where a lone molecule takes the layer's form within 100 s at 100 Pa, and then can't return to the gas within a second. A form that loses an H to a metal, or an acidic one to a bare metallic nitride's N or a metal's adsorbed O (whose hop to the metal is assumed), stays instead unless it's over 0.2 eV uphill in free energy, with that H adsorbed or gone as H₂ at 0.1 Pa, and always where we lack the H's energy. The layer is then taken to be complete, unless heat removes one of its molecules, or takes one over the top of a scission on a metal (other than a β hydrogen's), within a second, which may only thin it, and the precursor then has no rate. Nor has it where a form that wouldn't last crosses such a top, or loses one of two fragments other than H, sooner than it returns to the gas. Otherwise, where no form stays the surface is taken to be clean, though a few molecules may still break there, and where only another form does, whose layer wasn't calculated, the precursor has no rate. A layer is full by our own cut-off on what a further molecule gains, and a missing molecule's site is as it was before the inhibitor came. Further bonds, cross-links and reactions of a molecule's leftover ligands are left out, and only a few sorts of loss were searched. A form that has given off a by-product is assumed not to return, though on a hydroxylated oxide it might, by taking a neighbouring OH's proton.", "the_inhibitor's_fate": {"Ru(0001)": {"note": "These leave out its decomposition, which has no calculated rate.", "r²SCAN+rVV10": ["stays unless it decomposes", "stays unless it decomposes", "stays unless it decomposes"], "rev-vdW-DF2": ["stays unless it decomposes", "stays unless it decomposes", "stays unless it decomposes"], "optB88-vdW": ["stays unless it decomposes", "stays unless it decomposes", "stays unless it decomposes"]}, "AlN": {"r²SCAN+rVV10": ["reacts too slowly to stay", "reacts too slowly to stay", "reacts too slowly to stay"], "rev-vdW-DF2": ["reacts too slowly to stay", "reacts too slowly to stay", "reacts too slowly to stay"], "optB88-vdW": ["reacts too slowly to stay", "reacts too slowly to stay", "reacts too slowly to stay"], "HSE06-D3(BJ)": ["reacts too slowly to stay", "reacts too slowly to stay", "reacts too slowly to stay"], "ωB97M-V": ["reacts too slowly to stay", "reacts too slowly to stay", "reacts too slowly to stay"]}}, "log10_of_the_precursor's_uptake_on_Ru(0001)_over_that_on_AlN": {"without the inhibitor": {"r²SCAN+rVV10": [19.8, 16.8, 14.6], "rev-vdW-DF2": [20.4, 17.3, 15.1], "optB88-vdW": [16.9, 14.4, 12.6], "spread": [3.5, 2.9, 2.5]}}, "at_250_C": {"the inhibitor": "By r²SCAN+rVV10, on Ru(0001) the inhibitor stays unless it decomposes, and on AlN it reacts too slowly to stay. On Ru(0001) no rate is given for the layer's loss by heat or H₂. On AlN the inhibitor might stay by a reaction that was only partly calculated. The film's own surface is like Ru(0001), so in this model further doses of the inhibitor would fare on the film as they do there.", "without the inhibitor": "By r²SCAN+rVV10, on Ru(0001) the precursor binds by 4.2 eV and stays, and is assumed to be taken up at every collision, which is an upper limit, as any barrier on its way in is left out. On Ru(0001) its bound state already has a bond far longer than in the gas, and so is partly reacted. On AlN the precursor is taken up by reacting (Ru(tmm)(CO)₃ → Ru(tmm)(CO)₂* + CO), at under 10^-10 s⁻¹. On AlN that reaction may have an easier way than the one that is given, so the rate may be too low. Its calculated uptake is at least tenfold faster on Ru(0001) by all 3 methods."}}, "run_times": {"about": "Measured hours of all the calculations that this pair draws on, most of which other records share. A card is a GPU.", "programs": ["dft", "dft", "PET-MAD-S 1.6.0", "simple-dftd3 1.7"], "r²SCAN+rVV10": {"core_hours": 2078.96, "card_hours": 0.46}, "rev-vdW-DF2": {"core_hours": 320.88}, "optB88-vdW": {"core_hours": 264.07}, "HSE06-D3(BJ)": {"core_hours": 0.87, "card_hours": 0.13}, "ωB97M-V": {"core_hours": 3.98, "card_hours": 0.22}, "searches, and other runs": {"core_hours": 651.52, "card_hours": 0.39}}}